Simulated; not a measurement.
{"formula": "LaMg5In7", "space_group": "Imm2", "property": "electric field gradients and quadrupole couplings", "method": {"name": "r²SCAN", "program": "dft", "known_error": "In our tests on 74 crystals, 83 quadrupole couplings of various elements lay typically 10% from the measured ones, and within 25% four times in five, though small ones can be far off."}, "notes": ["The gradients are for atoms at rest. Vzz is the tensor's principal value of largest size. A coupling is the size of eQVzz/h, for the isotope's tabulated quadrupole moment Q (Stone, IAEA, INDC(NDS)-0833, 2021). A site's number counts its element's sites in the structure's order.", "Spin–orbit coupling is left out, which can move the gradients at and beside In. In our tests it moved some heavy elements' by next to nothing, and Bi's in Bi₂Se₃ by over half."], "caution": "Some of these results are doubtful; see the notes after them.", "values": {"sites": {"La": {"Vzz_1e21_V_per_m2": -1.92, "asymmetry": 0.17, "isotope": "139La", "quadrupole_coupling_size_MHz": 9.57, "highest_NQR_line_MHz": 2.04}, "Mg1": {"Vzz_1e21_V_per_m2": 0.25, "asymmetry": 0.9, "isotope": "25Mg", "quadrupole_coupling_size_MHz": 1.19, "highest_NQR_line_MHz": 0.32}, "Mg2": {"Vzz_1e21_V_per_m2": -0.25, "asymmetry": 0.48, "isotope": "25Mg", "quadrupole_coupling_size_MHz": 1.2, "highest_NQR_line_MHz": 0.347}, "In1": {"Vzz_1e21_V_per_m2": 12.2, "asymmetry": 0.59, "Vzz_axis": "along a", "isotope": "115In", "quadrupole_coupling_size_MHz": 227, "highest_NQR_line_MHz": 36.7}, "In2": {"Vzz_1e21_V_per_m2": -7.26, "asymmetry": 0.54, "Vzz_axis": "along c (towards a neighbouring In)", "isotope": "115In", "quadrupole_coupling_size_MHz": 136, "highest_NQR_line_MHz": 22.0}, "In3": {"Vzz_1e21_V_per_m2": 4.34, "asymmetry": 0.59, "Vzz_axis": "along c", "isotope": "115In", "quadrupole_coupling_size_MHz": 81.0, "highest_NQR_line_MHz": 13.1}, "In4": {"Vzz_1e21_V_per_m2": 12.1, "asymmetry": 0.34, "Vzz_axis": "at 71° to its shortest bond (to Mg)", "isotope": "115In", "quadrupole_coupling_size_MHz": 226, "highest_NQR_line_MHz": 37.4}, "In5": {"Vzz_1e21_V_per_m2": 13.1, "asymmetry": 0.98, "isotope": "115In", "quadrupole_coupling_size_MHz": 245, "highest_NQR_line_MHz": 37.4}}}, "structure": {"cell": {"a": 6.256, "b": 10.294, "c": 9.868}, "sites": [["La", "2a", 0, 0, 0], ["Mg", "2b", 0, 0.5, 0.2629], ["Mg", "8e", 0.248, 0.2521, 0.7485], ["In", "2a", 0, 0, 0.3505], ["In", "2a", 0, 0, 0.6524], ["In", "2b", 0, 0.5, 0.7301], ["In", "4d", 0, 0.3108, 0.494], ["In", "4d", 0, 0.3424, 0.0028]], "relaxed_in": "r²SCAN", "starting_structure": "a calculated one from the Alexandria database"}, "ground_state": {"method": "r²SCAN", "program": "dft", "energy_above_hull_meV_per_atom": 38, "magnetic_order": "none"}, "notes_on_the_results": {"notes": ["By Löwdin's projections, In1's p orbital along the axis of Vzz holds 0.59 electrons, and the two across it 0.85 each on average; In4's p orbital along the axis of Vzz holds 0.67 electrons, and the two across it 0.99 each on average; In5's p orbital along the axis of Vzz holds 0.61 electrons, and the two across it 0.92 each on average. These counts move charge from anions to cations, so they compare only between sites with like neighbours, and to about 0.03 electron. In our tests such counts followed large changes of a gradient, but not always those of about 10%.", "At La, Mg1 and Mg2, a coarser mesh of k-points may change the gradient by up to a quarter, or by 0.04 × 10²¹ V/m² where it is small.", "Where the asymmetry is near 1, Vzz's sign and axis say little."]}, "run_times": {"this_property": ["r²SCAN single point with electric field gradients, 2 runs (13 atoms): 17 s (288 k-points) and 27 s (640 k-points) on 16 vCPUs (AMD EPYC).", "r²SCAN single point (13 atoms, 288 k-points): 26 s on 16 vCPUs (AMD EPYC).", "Together these used 19 vCPU-minutes."]}}